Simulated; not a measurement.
{"formula": "TlBe2(BO3)F2", "space_group": "R32", "property": "surface energy and band edges", "of": {"face": "(0 1 -1 2)", "termination": "F, with Be at 0.23 Å beneath it as cut"}, "method": {"name": "r²SCAN on a slab, with HSE06 for the band edges that are marked so", "program": "dft", "known_error": "In our tests on ten faces, ionisation energies were on average 0.4 eV off in HSE06 and 0.8 in r²SCAN, and up to 1.1 and 1.7 too low (MgO), and seven faces' affinities 0.3 and 0.4 eV off on average, and up to 0.9 and 1.2; the surface energy is untested."}, "notes": ["The band edges are the crystal's own, and leave out the face's states in the gap.", "The cut breaks 6.4 Be–F (1.53 Å), 6.4 Be–O (1.63 Å) and 6.4 Tl–F (2.82 Å) bonds per nm², for the two new faces together.", "The slab is bare and stoichiometric. A learned potential (PET-OMat) chose its cut and starting positions, from which r²SCAN relaxed it, with its middle held. A reconstruction may have been missed.", "The remaining notes are on the crystal's structure and ground state.", "The gap in r²SCAN is typically 20 to 30% too narrow, by our tests.", "With spin–orbit coupling a gap in r²SCAN is usually too narrow, so it needn't be nearer the real one than the gap without."], "caution": "Some of these results are doubtful; see the notes after them.", "values": {"surface_energy_J_per_m2": 0.64, "ionisation_energy_eV": 6.34, "electron_affinity_eV": 1.56, "ionisation_energy_hse06_eV": 6.75, "electron_affinity_hse06_eV": 1.17, "gap_at_face_eV": 4.56, "filled_surface_states_above_valence_top_eV": 0.22, "tensile_surface_stress_averaged_over_directions_N_per_m": -0.4, "outer_atoms_move_out_from_slab_middle_A": {"F": -0.32}}, "structure": {"cell": {"a": 4.439, "c": 19.669}, "sites": [["Tl", "3a", 0, 0, 0], ["Be", "6c", 0, 0, 0.195], ["B", "3b", 0, 0, 0.5], ["O", "9e", 0.3088, 0, 0.5], ["F", "6c", 0, 0, 0.273]], "relaxed_in": "r²SCAN", "starting_structure": "a measured one from the Crystallography Open Database", "slab": {"atoms": 45, "thickness_A": 17.9, "surface_cell": {"a": 4.44, "b": 7.04, "gamma": 90.0}}}, "ground_state": {"method": "r²SCAN", "program": "dft", "energy_above_hull_meV_per_atom": 0, "magnetic_order": "none"}, "notes_on_the_results": {"notes": ["Relaxing forms new Be–F bonds of 1.47 Å in place of severed ones.", "It moves Tl atoms by up to 2.1 Å, so the values are of a face that has rearranged, and may no longer end as it was cut.", "The values leave out spin–orbit coupling, which takes the crystal's gap from 4.78 to 4.59 eV, and can move both band edges."]}, "run_times": {"this_property": ["The learned potential PET-OMat, first guess at the structure, which DFT may not use (9 atoms): 12 s on 4 vCPUs (Intel Xeon).", "The learned potential PET-OMat, screening and relaxations of candidate slabs, 3 runs (at most 128 atoms): from 62 s (1 face) to 7.5 min (13 faces) on 16 vCPUs (AMD EPYC), summing to 9.6 min.", "r²SCAN relaxation in a fixed cell, 6 runs (cell with vacuum): from 15 s (54 atoms, 12 k-points, 6 steps) to 79 s (45 atoms, 12 k-points, 7 steps) on 16 vCPUs, summing to 3.0 min.", "r²SCAN single point, 5 runs (15 k-points, cell with vacuum): from 8 s (36 atoms) to 35 s (54 atoms) on 16 vCPUs, summing to 90 s.", "r²SCAN single point, 7 runs: from 15 s (9 atoms, 105 k-points) to 37 s (27 atoms, 15 k-points, cell with vacuum) on 4 vCPUs (Intel Xeon), summing to 2.7 min.", "r²SCAN single point with band energies, 3 runs (15 k-points, bands at 26 k-points, cell with vacuum): from 22 s to 47 s (both of those: 54 atoms) on 16 vCPUs, summing to 1.7 min.", "r²SCAN single point with band energies, 2 runs (9 atoms, bands at 1 k-point): 5 s (49 k-points) and 7 s (108 k-points) on 4 vCPUs (Intel Xeon).", "HSE06 single point with band energies (9 atoms, 49 k-points, bands at 5 k-points): 15 s on 16 vCPUs (Intel Xeon).", "HSE06 single point, 3 runs (6 k-points, cell with vacuum): from 13 s (27 atoms) to 59 s (36 atoms) on 16 vCPUs, summing to 99 s.", "Together these used 4.9 vCPU-hours.", "These runs were for 3 cuts of its faces together."]}}